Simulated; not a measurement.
{"series": "A molecule breaks one of a surface atom's bonds (the etchant: HF; the proton's relay: H₂O; the surface: amorphous Si₂N₂O with 1.7 NH₂, 3.4 OH and 3.4 NH per nm²; the site: 1; the atom's end groups at first: F; the kind of bond: one to the solid; the earlier steps' gas: HF)", "what_changes": "the number of earlier steps on that atom, and where an atom has unlike bonds the one that breaks", "about": "These values are gathered from the members' own records, and the series may have further members that aren't given here. A pair of members is compared in the methods that have both. The methods disagree on it if two put it in opposite orders, each by more than any stated margin, and it's otherwise too close to tell if one is within that margin. Signs are counted likewise. A percentage is null where the mean size is within the margin. Agreement between methods doesn't show that they're right.", "quantities": [{"quantity": "the barrier from the lowest earlier minimum on the surface to the saddle, in eV", "methods_and_checks": ["Plane-wave PAW DFT on slabs in VASP 6.6.1, with no zero-point terms. A learned potential proposed the structures, r²SCAN+rVV10 converged them, and any other method is a single point on those. Where 17 saddles from the same search were set against experiments, mostly for small molecules on silicon and metals, r²SCAN+rVV10's energy from the gas was off by 0.38 eV on average (70% of their mean size), and too low in 16. Against seven measured activation energies of eliminations from silanes, halodisilanes and germanes in the gas, r²SCAN+rVV10 with zero-point terms was off by 0.18 eV on average (8%), and missed our mark on the changes between like reactions (0.28 eV off, or about 100% of their mean size). On those molecules ωB97M-V (7%) and CCSD(T) (5%) met our marks. The highest step of one atom's removal didn't predict the measured activation energies of eight whole etches of Si and SiO₂, and missed our mark. Three of those, all by halogens or their atoms, had a stage for which no path to a stable product was found, and the other five were off by 0.8 eV on average (about 80%). These checks, and any counts of repeated searches, are from calculations in our DFT code, another code. The quickest 26 of 28 steps that were searched afresh in both codes had the same sort of outcome, though in one a search found only a part of the path. Their r²SCAN+rVV10 barriers and other energies differed by a mean 0.018 eV (under 2%), and by at most 0.05 eV but for two reaction energies (0.13 and 0.28 eV), whose searches probably found different products. The other 2 weren't compared. RPBE has no dispersion term, so can put a state that dispersion binds, as it does a large adsorbed molecule, far too high. The methods' agreement is therefore also counted without it."]}, {"quantity": "the largest rise on the whole way from the reactants to the products, any desorption included, in eV", "methods_and_checks": ["Plane-wave PAW DFT on slabs in VASP 6.6.1, with no zero-point terms. A learned potential proposed the structures, r²SCAN+rVV10 converged them, and any other method is a single point on those. Where 17 saddles from the same search were set against experiments, mostly for small molecules on silicon and metals, r²SCAN+rVV10's energy from the gas was off by 0.38 eV on average (70% of their mean size), and too low in 16. Against seven measured activation energies of eliminations from silanes, halodisilanes and germanes in the gas, r²SCAN+rVV10 with zero-point terms was off by 0.18 eV on average (8%), and missed our mark on the changes between like reactions (0.28 eV off, or about 100% of their mean size). On those molecules ωB97M-V (7%) and CCSD(T) (5%) met our marks. The highest step of one atom's removal didn't predict the measured activation energies of eight whole etches of Si and SiO₂, and missed our mark. Three of those, all by halogens or their atoms, had a stage for which no path to a stable product was found, and the other five were off by 0.8 eV on average (about 80%). These checks, and any counts of repeated searches, are from calculations in our DFT code, another code. The quickest 26 of 28 steps that were searched afresh in both codes had the same sort of outcome, though in one a search found only a part of the path. Their r²SCAN+rVV10 barriers and other energies differed by a mean 0.018 eV (under 2%), and by at most 0.05 eV but for two reaction energies (0.13 and 0.28 eV), whose searches probably found different products. The other 2 weren't compared. RPBE has no dispersion term, so can put a state that dispersion binds, as it does a large adsorbed molecule, far too high. The methods' agreement is therefore also counted without it."]}, {"quantity": "the saddle's energy from the gas, in eV", "methods_and_checks": ["Plane-wave PAW DFT on slabs in VASP 6.6.1, with no zero-point terms. A learned potential proposed the structures, r²SCAN+rVV10 converged them, and any other method is a single point on those. Where 17 saddles from the same search were set against experiments, mostly for small molecules on silicon and metals, r²SCAN+rVV10's energy from the gas was off by 0.38 eV on average (70% of their mean size), and too low in 16. Against seven measured activation energies of eliminations from silanes, halodisilanes and germanes in the gas, r²SCAN+rVV10 with zero-point terms was off by 0.18 eV on average (8%), and missed our mark on the changes between like reactions (0.28 eV off, or about 100% of their mean size). On those molecules ωB97M-V (7%) and CCSD(T) (5%) met our marks. The highest step of one atom's removal didn't predict the measured activation energies of eight whole etches of Si and SiO₂, and missed our mark. Three of those, all by halogens or their atoms, had a stage for which no path to a stable product was found, and the other five were off by 0.8 eV on average (about 80%). These checks, and any counts of repeated searches, are from calculations in our DFT code, another code. The quickest 26 of 28 steps that were searched afresh in both codes had the same sort of outcome, though in one a search found only a part of the path. Their r²SCAN+rVV10 barriers and other energies differed by a mean 0.018 eV (under 2%), and by at most 0.05 eV but for two reaction energies (0.13 and 0.28 eV), whose searches probably found different products. The other 2 weren't compared. RPBE has no dispersion term, so can put a state that dispersion binds, as it does a large adsorbed molecule, far too high. The methods' agreement is therefore also counted without it."]}, {"quantity": "the adsorption energy, in eV", "methods_and_checks": ["Plane-wave PAW DFT on slabs in VASP 6.6.1, with no zero-point terms. A learned potential proposed the structures, r²SCAN+rVV10 converged them, and any other method is a single point on those. Where 17 saddles from the same search were set against experiments, mostly for small molecules on silicon and metals, r²SCAN+rVV10's energy from the gas was off by 0.38 eV on average (70% of their mean size), and too low in 16. Against seven measured activation energies of eliminations from silanes, halodisilanes and germanes in the gas, r²SCAN+rVV10 with zero-point terms was off by 0.18 eV on average (8%), and missed our mark on the changes between like reactions (0.28 eV off, or about 100% of their mean size). On those molecules ωB97M-V (7%) and CCSD(T) (5%) met our marks. The highest step of one atom's removal didn't predict the measured activation energies of eight whole etches of Si and SiO₂, and missed our mark. Three of those, all by halogens or their atoms, had a stage for which no path to a stable product was found, and the other five were off by 0.8 eV on average (about 80%). These checks, and any counts of repeated searches, are from calculations in our DFT code, another code. The quickest 26 of 28 steps that were searched afresh in both codes had the same sort of outcome, though in one a search found only a part of the path. Their r²SCAN+rVV10 barriers and other energies differed by a mean 0.018 eV (under 2%), and by at most 0.05 eV but for two reaction energies (0.13 and 0.28 eV), whose searches probably found different products. The other 2 weren't compared. RPBE has no dispersion term, so can put a state that dispersion binds, as it does a large adsorbed molecule, far too high. The methods' agreement is therefore also counted without it."], "members": [{"member": "0, (*NH)₂(*O)SiF, bond to *NH (a back bond)", "note": "Its own record lists a doubt. In its adsorbed complex a proton is shared or has passed to a base.", "r²SCAN+rVV10": -1.68, "HSE06-D3(BJ)": -1.49, "rev-vdW-DF2": -1.58, "RPBE": -0.78}, {"member": "0, (*NH)₂(*O)SiF, bond to *O (a back bond)", "note": "Its own record lists a doubt. In its adsorbed complex a proton is shared or has passed to a base.", "r²SCAN+rVV10": -1.68, "HSE06-D3(BJ)": -1.49, "rev-vdW-DF2": -1.58, "RPBE": -0.78}, {"member": "1, (*NH)(*O)SiF₂, bond to *NH (a back bond)", "note": "Its own record lists a doubt. The bond may stay as a dative one, so this is an addition across it.", "r²SCAN+rVV10": -1.71, "HSE06-D3(BJ)": -1.58, "rev-vdW-DF2": -1.63, "RPBE": -0.92}, {"member": "1, (*NH)(*O)SiF₂, bond to *O (a back bond)", "note": "Its own record lists a doubt.", "r²SCAN+rVV10": -1.71, "HSE06-D3(BJ)": -1.57, "rev-vdW-DF2": -1.63, "RPBE": -0.92}, {"member": "2, (*O)SiF₃, bond to *O (a back bond)", "note": "Its own record lists a doubt. In its adsorbed complex a proton is shared or has passed to a base. The search also met a form of this surface that is 0.3 eV lower in r²SCAN+rVV10, in which the dative NH₂ has passed a proton to a neighbouring NH₂. So the site as described, from which the energies count, is only metastable.", "r²SCAN+rVV10": -1.71, "HSE06-D3(BJ)": -1.53, "rev-vdW-DF2": -1.62, "RPBE": -0.86}], "agreement": {"margin": 0.03, "all methods but RPBE": {"on_each_member's_sign": {"agree": 5, "disagree": 0}, "on_each_pair's_order": {"agree": 0, "disagree": 0, "too_close_to_tell": 10}}, "all methods": {"on_each_member's_sign": {"agree": 5, "disagree": 0}, "on_each_pair's_order": {"agree": 0, "disagree": 0, "too_close_to_tell": 10}}, "HSE06-D3(BJ) against r²SCAN+rVV10": {"on_each_member's_sign": {"agree": 5, "disagree": 0}, "on_each_pair's_order": {"agree": 0, "disagree": 0, "too_close_to_tell": 10}, "mean_difference": 0.166, "mean_absolute_difference_as_percent_of_the_mean_size": 9.8, "mean_absolute_difference_in_changes_between_members_as_percent_of_their_mean_size": null}, "rev-vdW-DF2 against r²SCAN+rVV10": {"on_each_member's_sign": {"agree": 5, "disagree": 0}, "on_each_pair's_order": {"agree": 0, "disagree": 0, "too_close_to_tell": 10}, "mean_difference": 0.09, "mean_absolute_difference_as_percent_of_the_mean_size": 5.3, "mean_absolute_difference_in_changes_between_members_as_percent_of_their_mean_size": null}, "RPBE against r²SCAN+rVV10": {"on_each_member's_sign": {"agree": 5, "disagree": 0}, "on_each_pair's_order": {"agree": 0, "disagree": 0, "too_close_to_tell": 10}, "mean_difference": 0.846, "mean_absolute_difference_as_percent_of_the_mean_size": 49.8, "mean_absolute_difference_in_changes_between_members_as_percent_of_their_mean_size": null}}}, {"quantity": "the reaction energy, in eV", "methods_and_checks": ["Plane-wave PAW DFT on slabs in VASP 6.6.1, with no zero-point terms. A learned potential proposed the structures, r²SCAN+rVV10 converged them, and any other method is a single point on those. Where 17 saddles from the same search were set against experiments, mostly for small molecules on silicon and metals, r²SCAN+rVV10's energy from the gas was off by 0.38 eV on average (70% of their mean size), and too low in 16. Against seven measured activation energies of eliminations from silanes, halodisilanes and germanes in the gas, r²SCAN+rVV10 with zero-point terms was off by 0.18 eV on average (8%), and missed our mark on the changes between like reactions (0.28 eV off, or about 100% of their mean size). On those molecules ωB97M-V (7%) and CCSD(T) (5%) met our marks. The highest step of one atom's removal didn't predict the measured activation energies of eight whole etches of Si and SiO₂, and missed our mark. Three of those, all by halogens or their atoms, had a stage for which no path to a stable product was found, and the other five were off by 0.8 eV on average (about 80%). These checks, and any counts of repeated searches, are from calculations in our DFT code, another code. The quickest 26 of 28 steps that were searched afresh in both codes had the same sort of outcome, though in one a search found only a part of the path. Their r²SCAN+rVV10 barriers and other energies differed by a mean 0.018 eV (under 2%), and by at most 0.05 eV but for two reaction energies (0.13 and 0.28 eV), whose searches probably found different products. The other 2 weren't compared. RPBE has no dispersion term, so can put a state that dispersion binds, as it does a large adsorbed molecule, far too high. The methods' agreement is therefore also counted without it."], "members": [{"member": "0, (*NH)₂(*O)SiF, bond to *NH (a back bond)", "note": "Its own record lists a doubt. In its adsorbed complex a proton is shared or has passed to a base.", "r²SCAN+rVV10": -1.37, "HSE06-D3(BJ)": -1.17, "rev-vdW-DF2": -1.15, "RPBE": -0.72}, {"member": "0, (*NH)₂(*O)SiF, bond to *O (a back bond)", "note": "Its own record lists a doubt. In its adsorbed complex a proton is shared or has passed to a base.", "r²SCAN+rVV10": -0.85, "HSE06-D3(BJ)": -0.71, "rev-vdW-DF2": -0.74, "RPBE": -0.53}, {"member": "1, (*NH)(*O)SiF₂, bond to *NH (a back bond)", "note": "Its own record lists a doubt. The bond may stay as a dative one, so this is an addition across it.", "r²SCAN+rVV10": -0.55, "HSE06-D3(BJ)": -0.41, "rev-vdW-DF2": -0.48, "RPBE": 0.04}, {"member": "1, (*NH)(*O)SiF₂, bond to *O (a back bond)", "note": "Its own record lists a doubt. It's to the lowest product found. The path's own is -0.21 eV in r²SCAN+rVV10.", "r²SCAN+rVV10": -0.74, "HSE06-D3(BJ)": -0.67, "rev-vdW-DF2": -0.73, "RPBE": -0.83}, {"member": "2, (*O)SiF₃, bond to *O (a back bond)", "note": "Its own record lists a doubt. In its adsorbed complex a proton is shared or has passed to a base. The search also met a form of this surface that is 0.3 eV lower in r²SCAN+rVV10, in which the dative NH₂ has passed a proton to a neighbouring NH₂. So the site as described, from which the energies count, is only metastable.", "r²SCAN+rVV10": -0.65, "HSE06-D3(BJ)": -0.57, "rev-vdW-DF2": -0.67, "RPBE": -1.56}], "agreement": {"margin": 0.03, "all methods but RPBE": {"on_each_member's_sign": {"agree": 5, "disagree": 0}, "on_each_pair's_order": {"agree": 9, "disagree": 0, "too_close_to_tell": 1}}, "all methods": {"on_each_member's_sign": {"agree": 4, "disagree": 1}, "on_each_pair's_order": {"agree": 5, "disagree": 5}}, "HSE06-D3(BJ) against r²SCAN+rVV10": {"on_each_member's_sign": {"agree": 5, "disagree": 0}, "on_each_pair's_order": {"agree": 10, "disagree": 0}, "mean_difference": 0.126, "mean_absolute_difference_as_percent_of_the_mean_size": 15.1, "mean_absolute_difference_in_changes_between_members_as_percent_of_their_mean_size": 17.4}, "rev-vdW-DF2 against r²SCAN+rVV10": {"on_each_member's_sign": {"agree": 5, "disagree": 0}, "on_each_pair's_order": {"agree": 9, "disagree": 0, "too_close_to_tell": 1}, "mean_difference": 0.078, "mean_absolute_difference_as_percent_of_the_mean_size": 10.3, "mean_absolute_difference_in_changes_between_members_as_percent_of_their_mean_size": 31.5}, "RPBE against r²SCAN+rVV10": {"on_each_member's_sign": {"agree": 4, "disagree": 1}, "on_each_pair's_order": {"agree": 5, "disagree": 5}, "mean_difference": 0.112, "mean_absolute_difference_as_percent_of_the_mean_size": 61.5, "mean_absolute_difference_in_changes_between_members_as_percent_of_their_mean_size": 206.5}}}]}